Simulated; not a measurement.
{"formula": "La3CoO6", "space_group": "Cmc2_1", "property": "a calculation that gave no result", "of": {"calculation": "a slab", "settings": {"faces": 3, "most_electrons": 3000, "hybrid_electrons": 1650, "states": true, "thickness": 12, "hybrid": true}, "face": "(2 2 1)", "cut": "1 of 2"}, "method": {"name": "a slab, for the crystal as relaxed in r²SCAN+U (U = 2.3 eV on Co)", "program": "dft"}, "notes": ["The remaining notes are on the crystal's structure and ground state.", "In our tests on oxides, the gap in r²SCAN with a U missed measured ones by 0.5 eV on average, and was about as often too wide as too narrow.", "r²SCAN+U can choose the wrong magnetic order, or give one to a crystal that really has none."], "caution": "Some of these results are doubtful; see the notes after them.", "structure": {"cell": {"a": 9.418, "b": 11.808, "c": 5.691}, "sites": [["La", "4a", 0, 0.1055, 0], ["La", "8b", 0.1972, 0.3898, 0.0411], ["Co", "4a", 0, 0.3144, 0.5754], ["O", "4a", 0, 0.2847, 0.2601], ["O", "4a", 0, 0.4524, 0.7223], ["O", "8b", 0.1514, 0.2403, 0.7472], ["O", "8b", 0.1593, 0.012, 0.2746]], "relaxed_in": "r²SCAN+U (U = 2.3 eV on Co)", "starting_structure": "a calculated one from the Open Quantum Materials Database"}, "ground_state": {"method": "r²SCAN+U", "program": "dft", "energy_above_hull_meV_per_atom": 9, "magnetic_order": "ferromagnetic"}, "notes_on_the_results": {"notes": ["Those differ slightly, which adds to the error of any difference between the runs, and can by itself fail a check.", "The slab of (2 2 1) gave no values. A run needed more time or memory than it was given."]}, "run_times": {"this_calculation": ["The learned potential PET-OMat, first guess at the structure, which DFT may not use (20 atoms): 9 s on 4 vCPUs (AMD EPYC).", "The learned potential PET-OMat, screening and relaxations of candidate slabs, 4 runs: from 59 s (at most 96 atoms, 1 face) to 7.0 min (at most 96 atoms, 12 faces) on 16 vCPUs (AMD EPYC), summing to 13 min.", "r²SCAN+U relaxation in a fixed cell, 6 runs (spin-polarised): from 38 s (20 atoms, 60 k-points, 5 steps) to 3.0 min (40 atoms, 6 k-points, cell with vacuum, 16 steps) on 16 vCPUs (AMD EPYC), summing to 12 min.", "r²SCAN+U single point, 3 runs (20 atoms, spin-polarised): from 50 s (48 k-points) to 59 s (60 k-points) on 4 vCPUs (AMD EPYC), summing to 2.7 min.", "r²SCAN+U single point, 5 runs (spin-polarised, cell with vacuum): from 25 s (40 atoms, 6 k-points) to 98 s (60 atoms, 12 k-points) on 16 vCPUs (AMD EPYC), summing to 4.8 min.", "r²SCAN+U single point with band energies (60 atoms, 12 k-points, bands at 29 k-points, spin-polarised, cell with vacuum): 4.5 min on 16 vCPUs (AMD EPYC).", "r²SCAN+U single point with band energies (20 atoms, 36 k-points, bands at 1 k-point, spin-polarised): 41 s on 4 vCPUs (AMD EPYC).", "HSE06 single point with band energies (20 atoms, 36 k-points, bands at 3 k-points, spin-polarised): 77 s on 16 vCPUs (AMD EPYC).", "HSE06 single point (40 atoms, 6 k-points, spin-polarised, cell with vacuum): 70 min on 16 vCPUs (AMD EPYC).", "r²SCAN+U single point, with its SCF unconverged, 3 runs (120 atoms, 6 k-points, spin-polarised, cell with vacuum): 51 to 63 min each on 32 vCPUs (AMD EPYC), summing to 2.8 h.", "r²SCAN+U single point, out of memory, 3 runs (120 atoms, spin-polarised, cell with vacuum): from 13 s (6 k-points) to 80 s (32 k-points) on 32 vCPUs, summing to 1.8 min.", "r²SCAN+U single point (120 atoms, 6 k-points, spin-polarised, cell with vacuum): 42 min on 32 vCPUs (AMD EPYC).", "Together these used 142 vCPU-hours."]}}